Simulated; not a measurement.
{"formula": "VSi2O6", "space_group": "C2/c", "property": "orbital make-up of the electronic states", "method": {"name": "r²SCAN+U (U = 1 eV on V), with Löwdin's projections of the states", "program": "our DFT code", "known_error": "In our tests on eleven compounds of Cr to Ni, VASP's U, which acts on other orbitals than our DFT code's, gave the d states 1 to 9 points more of the valence edge, in one made the lowest empty state another band's, and moved the d states' centre up by up to 0.4 eV and the anion's p down by up to 0.6 in the five where those were compared, while another choice of orbitals often changes a share by 10 to 60% of itself."}, "notes": ["Our DFT code projects the states on free atoms' orbitals, made orthogonal by Löwdin's method, and our own script averages over energy, so counts and shares are approximate.", "A shell's centre is the mean energy of the middle 80% of its filled states, over all its element's atoms, and its marks are the means around their 10% and 90% points. Its count includes its share of the bonds, so a formally empty shell has one too.", "What a shell has below the lowest energy that is counted, as in the 2s bands of N, O and F, is left out, so its count can be short.", "Energies are from the valence-band top, and states are counted down to −12 eV. A shell may have gaps between its marks, so its centre is a mean and needn't be a level. Weight in a distant band can pull a mark far out, and the centre too.", "The U lowers the filled states of the shell that it acts on and raises the empty ones, so these figures depend on its size.", "The shares of the highest filled and the lowest empty state are means over any states that are degenerate with them. Those within 0.3 eV can differ, since a flatter band nearby can outweigh that state.", "The rest of the states lies in shells that aren't named, such as most elements' outer s, or in no orbital, as between the atoms. Most metals' empty p shells aren't projected on, so their neighbours' counts and shares take in part of that weight.", "The remaining notes are on the crystal's structure and ground state.", "r²SCAN+U can choose the wrong magnetic order, or give one to a crystal that really has none.", "A U can give moments to a compound with one d electron that really has none, as it does the metal SrVO₃, and VO₂, whose ions really pair."], "caution": "The crystal's structure or ground state is in some doubt; see the notes after the results.", "structure": {"cell": {"a": 9.466, "b": 8.678, "c": 5.3, "beta": 110}, "sites": [["V", "4e", 0, 0.1018, 0.25], ["Si", "8f", 0.1999, 0.415, 0.2479], ["O", "8f", 0.1149, 0.0703, 0.6359], ["O", "8f", 0.1366, 0.2407, 0.2214], ["O", "8f", 0.1406, 0.4929, 0.9556]], "relaxed_in": "r²SCAN+U (U = 1 eV on V)", "starting_structure": "a calculated one from the Alexandria database"}, "values": {"filled_shells": {"V 3d": {"electrons_per_atom": 2.9, "centre_eV": -3.8, "lower_mark_eV": -6.7, "upper_mark_eV": -0.1}, "Si 3p": {"electrons_per_atom": 0.9, "centre_eV": -5.94, "lower_mark_eV": -7.8, "upper_mark_eV": -3.3}, "O 2p": {"electrons_per_atom": 5.1, "centre_eV": -4.17, "lower_mark_eV": -7.4, "upper_mark_eV": -2.1}}, "shares_within_0.3_eV_of_the_valence_band_top_percent": {"V 3d": 61, "O 2p": 35, "Si 3p": 1, "the rest": 2}, "shares_within_0.3_eV_of_the_conduction_band_bottom_percent": {"V 3d": 78, "O 2p": 18, "Si 3p": 2, "the rest": 3}, "shares_of_the_highest_filled_state_percent": {"V 3d": 58, "O 2p": 39, "the rest": 2}, "shares_of_the_lowest_empty_state_percent": {"V 3d": 81, "O 2p": 14, "Si 3p": 2, "the rest": 3}, "other_spins_edge_below_the_valence_band_top_eV": 1.57, "other_spins_edge_above_the_conduction_band_bottom_eV": 0.82, "top_and_bottom_have_opposite_spins": false}, "ground_state": {"method": "r²SCAN+U", "program": "our DFT code", "energy_above_hull_meV_per_atom": 64, "magnetic_order": "ferromagnetic", "kind_of_order_is_decided_in_this_method": false}, "notes_on_the_results": {"notes": ["The remaining notes are on the crystal's structure and ground state.", "The magnetic order is undecided, since the lowest states are too close to rank with confidence.", "The gap depends on the order: in r²SCAN+U and on the same k-points, another state, with opposed spins and no net moment, has a gap that is 0.06 eV wider.", "The electrons with a U may settle in several states, and this is the lowest that a search found in this cell."]}, "run_times": {"this_property": ["Our DFT code, r²SCAN+U single point with density of states (18 atoms, 80 k-points, 891-point k-mesh for the density of states, spin-polarised): 43 s on 16 vCPUs (AMD EPYC)."]}}